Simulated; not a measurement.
{"formula": "Zn4Se3S", "space_group": "R3m", "property": "shifts of the vibrations at Γ with pressure", "method": {"name": "harmonic modes at Γ, from force constants by perturbation theory in r²SCAN, in cells with 2% less and more volume, with the shape and atoms relaxed", "program": "The DFT code, with our own scripts for the modes and their slopes", "known_error": "In our tests on 14 insulators without moments, half of 62 measured slopes, all under 10 cm⁻¹ per GPa, were met within 0.4, and nine in ten within 1.1."}, "notes": ["A Grüneisen parameter is −d ln ν/d ln V, and a slope is that times the frequency over the bulk modulus, both at zero pressure and 0 K.", "Under 50 cm⁻¹ neither a Grüneisen parameter nor a slope counts as a value, since a small error in the forces can change them much.", "In our tests, two codes' Grüneisen parameters differed by up to 0.15 for lines above 170 cm⁻¹, and mostly by up to 0.4 for those from 90 to 150, and none under 90 was compared. For a line near 90 cm⁻¹ that pressure softens fast, they were −5.9 and −4.4.", "Polar modes are taken at their transverse frequencies.", "The remaining notes are on the crystal's structure and ground state.", "The gap in r²SCAN is typically 20 to 30% too narrow, by our tests."], "values": {"highest_mode_slope_cm-1_per_GPa": 5.8, "highest_mode_gruneisen_parameter": 1.24, "least_gruneisen_parameter_of_modes_from_50_cm-1": -1.0, "modes": [{"frequency_cm-1": 45, "symmetry": "E", "allowed_in": "Raman and infrared", "gruneisen_parameter": null, "slope_cm-1_per_GPa": null, "kinetic_energy_and_motion": "Se 50%, Zn 50%"}, {"frequency_cm-1": 48, "symmetry": "E", "allowed_in": "Raman and infrared", "gruneisen_parameter": null, "slope_cm-1_per_GPa": null, "kinetic_energy_and_motion": "Zn 54%, Se 40%"}, {"frequency_cm-1": 61, "symmetry": "E", "allowed_in": "Raman and infrared", "gruneisen_parameter": -1.0, "slope_cm-1_per_GPa": -0.9, "kinetic_energy_and_motion": "Zn 66%, Se 19%"}, {"frequency_cm-1": 116, "symmetry": "A1", "allowed_in": "Raman and infrared", "gruneisen_parameter": 1.1, "slope_cm-1_per_GPa": 1.8, "kinetic_energy_and_motion": "Se 51%, Zn 49%"}, {"frequency_cm-1": 124, "symmetry": "A1", "allowed_in": "Raman and infrared", "gruneisen_parameter": 1.1, "slope_cm-1_per_GPa": 2.0, "kinetic_energy_and_motion": "Zn 61%, Se 29%"}, {"frequency_cm-1": 182, "symmetry": "A1", "allowed_in": "Raman and infrared", "gruneisen_parameter": 0.68, "slope_cm-1_per_GPa": 1.8, "kinetic_energy_and_motion": "Zn 81%, Se 16%"}, {"frequency_cm-1": 209, "symmetry": "A1", "allowed_in": "Raman and infrared", "gruneisen_parameter": 1.73, "slope_cm-1_per_GPa": 5.3, "kinetic_energy_and_motion": "Se 52%, Zn 47%; stretches Zn–Se"}, {"frequency_cm-1": 210, "symmetry": "E", "allowed_in": "Raman and infrared", "gruneisen_parameter": 1.73, "slope_cm-1_per_GPa": 5.3, "kinetic_energy_and_motion": "Zn 52%, Se 48%; stretches Zn–Se"}, {"frequency_cm-1": 212, "symmetry": "E", "allowed_in": "Raman and infrared", "gruneisen_parameter": 1.7, "slope_cm-1_per_GPa": 5.3, "kinetic_energy_and_motion": "Zn 53%, Se 47%; stretches Zn–Se"}, {"frequency_cm-1": 212, "symmetry": "E", "allowed_in": "Raman and infrared", "gruneisen_parameter": 1.8, "slope_cm-1_per_GPa": 5.6, "kinetic_energy_and_motion": "Se 50%, Zn 49%; stretches Zn–Se"}, {"frequency_cm-1": 225, "symmetry": "A1", "allowed_in": "Raman and infrared", "gruneisen_parameter": 1.54, "slope_cm-1_per_GPa": 5.1, "kinetic_energy_and_motion": "Se 56%, Zn 42%; stretches Zn–Se"}, {"frequency_cm-1": 240, "symmetry": "A1", "allowed_in": "Raman and infrared", "gruneisen_parameter": 1.22, "slope_cm-1_per_GPa": 4.3, "kinetic_energy_and_motion": "Zn 51%, Se 49%; stretches Zn–Se"}, {"frequency_cm-1": 249, "symmetry": "E", "allowed_in": "Raman and infrared", "gruneisen_parameter": 2.15, "slope_cm-1_per_GPa": 7.8, "kinetic_energy_and_motion": "S 73%, Zn 26%; stretches Zn–S"}, {"frequency_cm-1": 315, "symmetry": "A1", "allowed_in": "Raman and infrared", "gruneisen_parameter": 1.24, "slope_cm-1_per_GPa": 5.8, "kinetic_energy_and_motion": "S 78%, Zn 20%; stretches Zn–S"}], "bulk_modulus_GPa": 68, "percent_change_of_axes_for_1_percent_of_volume": {"a": 0.34, "c": 0.32}}, "structure": {"cell": {"a": 3.957, "c": 38.791}, "sites": [["Zn", "3a", 0, 0, 0], ["Zn", "3a", 0, 0, 0.2482], ["Zn", "3a", 0, 0, 0.4966], ["Zn", "3a", 0, 0, 0.7448], ["Se", "3a", 0, 0, 0.3114], ["Se", "3a", 0, 0, 0.5598], ["Se", "3a", 0, 0, 0.8081], ["S", "3a", 0, 0, 0.0602]], "relaxed_in": "r²SCAN", "starting_structure": "a calculated one from the Alexandria database"}, "ground_state": {"method": "r²SCAN", "program": "dft", "energy_above_hull_meV_per_atom": 9, "magnetic_order": "none"}, "notes_on_the_results": {"notes": ["A separate calculation of its harmonic spectrum, by frozen waves, found no imaginary mode at its own wavevectors."]}, "run_times": {"this_property": ["r²SCAN relaxation in a fixed cell, 5 runs (8 atoms, 256 k-points): from 4 s (1 step) to 12 s (4 steps) on 16 vCPUs (AMD EPYC), summing to 45 s.", "r²SCAN DFPT Γ-point phonons with their ground state, 3 runs (8 atoms, 100 k-points): 16 to 18 s each on 16 vCPUs (AMD EPYC), summing to 50 s.", "Together these used 25 vCPU-minutes."]}}